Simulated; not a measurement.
{"formula": "Ba2Au4ZnIn3", "space_group": "P-4m2", "property": "orbital make-up of the electronic states", "method": {"name": "r²SCAN, with Löwdin's projections of the states", "program": "our DFT code", "known_error": "In our tests on 61 crystals, our DFT code and VASP agreed within 0.05 eV on a centre and 1 point on a share nine times in ten, but another choice of orbitals often changes a share by 10 to 60% of itself, and typically moves a centre by 0.1 eV, or by 0.3 for an early metal's d and 0.7 for a metal's p."}, "notes": ["Our DFT code projects the states on free atoms' orbitals, made orthogonal by Löwdin's method, and our own script averages over energy, so counts and shares are approximate.", "A shell's centre is the mean energy of the middle 80% of its filled states, over all its element's atoms, and its marks are the means around their 10% and 90% points. Its count includes its share of the bonds, so a formally empty shell has one too.", "In our tests against measurement (in arXiv:1505.05245 and arXiv:2007.11150), r²SCAN put the d states of Zn and Cd 1.6 to 3.2 eV too high.", "Energies are from the Fermi level, and states are counted down to −12 eV, or −17 for Ba 5p, Zn 3d, In 5s and In 5p. A shell may have gaps between its marks, so its centre is a mean and needn't be a level. Weight in a distant band can pull a mark far out, and the centre too.", "Densities of states are of both spins, and are converged to about 5%, except beside narrow peaks and in dips. Those at the Fermi level are averaged over about 0.1 eV, so beside a steep edge they take in its tail.", "The rest of the states lies in shells that aren't named, such as most elements' outer s, or in no orbital, as between the atoms. Most metals' empty p shells aren't projected on, so their neighbours' counts and shares take in part of that weight.", "The empty d shell of Ba is projected on for the shares, and not for the counts.", "The d shell of Ba is wide enough to take in part of the neighbours' states, so its weight at the Fermi level can be too high.", "These states are calculated without spin–orbit coupling, which would split Au 5d, Ba 5p and In 5p."], "structure": {"cell": {"a": 4.918, "c": 10.6}, "sites": [["Ba", "2g", 0, 0.5, 0.25], ["Au", "1a", 0, 0, 0], ["Au", "1b", 0.5, 0.5, 0], ["Au", "2g", 0, 0.5, 0.6155], ["Zn", "1c", 0.5, 0.5, 0.5], ["In", "1d", 0, 0, 0.5], ["In", "2g", 0, 0.5, 0.8762]], "relaxed_in": "r²SCAN", "starting_structure": "a calculated one from the Alexandria database"}, "values": {"filled_shells": {"Ba 5p": {"electrons_per_atom": 6.0, "centre_eV": -13.87, "lower_mark_eV": -14.0, "upper_mark_eV": -13.6}, "Au 5d": {"electrons_per_atom": 9.7, "centre_eV": -4.7, "lower_mark_eV": -5.6, "upper_mark_eV": -3.9}, "Zn 3d": {"electrons_per_atom": 10.0, "centre_eV": -7.43, "lower_mark_eV": -7.5, "upper_mark_eV": -7.1}, "In 5s": {"electrons_per_atom": 1.5, "centre_eV": -5.48, "lower_mark_eV": -7.8, "upper_mark_eV": -1.4}, "In 5p": {"electrons_per_atom": 2.6, "centre_eV": -2.63, "lower_mark_eV": -6.4, "upper_mark_eV": -0.2}}, "states_at_the_fermi_level_per_eV_per_atom": 0.62, "mean_states_per_eV_per_atom_in_ranges_from_the_fermi_level": {"−1.5 to 0 eV": 0.4, "−0.3 to 0 eV": 0.55, "0 to 0.3 eV": 0.52, "0 to 1.5 eV": 0.45}, "shares_at_the_fermi_level_percent": {"In 5p": 47, "Ba 5d": 28, "Au 5d": 6, "In 5s": 3, "the rest": 16}, "states_at_the_fermi_level_per_eV_per_atom_of_its_element": {"Ba 5d": 0.87, "Au 5d": 0.095, "Zn 3d": 0.007, "In 5s": 0.069, "In 5p": 0.96}}, "ground_state": {"method": "r²SCAN", "program": "our DFT code", "energy_above_hull_meV_per_atom": 32, "magnetic_order": "none"}, "notes_on_the_results": {"notes": ["Within 1.5 eV of the Fermi level the density of states, per eV and atom and averaged over about 0.1 eV, is highest (0.63) at −0.05 eV. Within 1.5 eV of the Fermi level it is lowest (0.24) at the lower end of that range."]}, "run_times": {"this_property": ["Our DFT code, r²SCAN single point with density of states, 2 runs (10 atoms, 196 k-points, 1,372-point k-mesh for the density of states): 39 to 40 s each on 16 vCPUs (AMD EPYC).", "Of these, the runs added for the analysis of the shells (methods run: r²SCAN) used 11 vCPU-minutes.", "Of these, the runs added for the analysis of the Fermi level (methods run: r²SCAN) used 10 vCPU-minutes.", "A calculation may also rest on runs that weren't added for it."]}}